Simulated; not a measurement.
{"formula": "CuGaTe1.5Se0.5", "space_group": "I-42d", "property": "random alloy", "of": {"alloy": "CuGa(Te1-xSex)2", "x": 0.25}, "method": {"name": "r²SCAN+rVV10 on a special quasirandom cell of 96 atoms, at 0 K and without the entropy of mixing; the gap is HSE06's without spin–orbit coupling, self-consistent on one k-point, plus what a dense mesh adds in the end members, and with degenerate band edges averaged", "program": "The DFT code, and icet 4.0 for the arrangement", "known_error": "In our tests on 14 alloys of tetrahedral semiconductors, the gap (with spin–orbit coupling, where that was calculated) was on average 0.2 eV narrower than the measured one (mostly at low temperature); outside the nitrides the bowing was on average 0.1 eV off, and usually too small; and six alloys' interaction parameters lay on average 0.03 eV from those fitted to phase diagrams, usually above."}, "notes": ["The distances are means over each shared site's 4 nearest atoms.", "The formation energy is relative to fcc Cu, α-Ga, trigonal Se and trigonal Te.", "Coordinates of k are in the reciprocal axes of the conventional cell."], "structure": {"cell": {"a": 5.897, "c": 11.732}, "sites": [["Cu", "4a", 0, 0, 0], ["Ga", "4b", 0, 0, 0.5], [{"Te": 0.75, "Se": 0.25}, "8d", 0.2401, 0.25, 0.125]], "relaxed_in": "r²SCAN+rVV10", "starting_structure": "one between the relaxed CuGaTe2 and CuGaSe2, both begun in the structure of CuGaTe2, which is a calculated one from the Materials Project"}, "values": {"band_gap_eV": 1.19, "band_gap_with_spin_orbit_eV": 1.05, "gap_type": "direct", "valence_top_at": "Γ", "conduction_bottom_at": "Γ", "gaps_to_the_conduction_edge_at_other_points_eV": {"zone-boundary point k = (0.5, 0.5, 0)": 1.66}, "bowing_at_this_x_eV": 1.1, "end_members_gaps_in_this_structure_eV": {"CuGaTe2": 1.39, "CuGaSe2": 1.41}, "mixing_energy_meV_per_atom": 13.9, "interaction_parameter_eV_per_shared_site": 0.149, "formation_energy_eV_per_atom": -0.366, "density_g_per_cm3": 5.93, "volume_Å3_per_atom": 25.5, "volume_above_vegards_law_percent": 0.1, "mean_nearest_neighbour_distances_Å": {"Cu–Te": 2.55, "Cu–Se": 2.42, "Ga–Te": 2.62, "Ga–Se": 2.47}}, "ground_state": {"method": "r²SCAN+rVV10", "program": "dft", "energy_above_hull_meV_per_atom": 14}, "notes_on_the_results": {"notes": ["The gap with spin–orbit coupling is HSE06's, less the 0.14 eV that the coupling takes from r²SCAN+rVV10's gap in this cell.", "The structure is the supercell's average, in CuGaTe2's symmetry, and the atoms lie up to 0.20 Å from its sites. A learned potential took the relaxation's first steps, and DFT finished it."]}, "run_times": {"this_property": ["r²SCAN+rVV10 single point, 4 runs (8 atoms): from 6 s (75 k-points) to 12 s (75 k-points, spin-polarised) on 4 vCPUs (AMD EPYC), summing to 37 s.", "r²SCAN+rVV10 relaxation (8 atoms, 5×5×5 k-mesh, 5 steps): 11 s on 4 vCPUs (AMD EPYC).", "r²SCAN+rVV10 single point with band energies, 2 runs (8 atoms, 147 k-points): 7 s (bands at 3 k-points) and 17 s (bands at 70 k-points) on 4 vCPUs (AMD EPYC).", "r²SCAN+rVV10+SOC single point with band energies, 2 runs (8 atoms, 75 k-points): 14 s (bands at 8 k-points) and 35 s (with a search for the band edges over many further k-points) on 16 vCPUs (Intel Xeon).", "The learned potential PET-MAD, first guess at the structure, which DFT may not use (8 atoms): 8 s on 4 vCPUs (AMD EPYC).", "r²SCAN+rVV10 single point, 5 runs (8 atoms): from 12 s (75 k-points, spin-polarised) to 18 s (245 k-points) on 4 vCPUs, summing to 71 s.", "r²SCAN+rVV10 relaxation (8 atoms, 5×5×5 k-mesh, 5 steps): 17 s on 4 vCPUs (Intel Xeon).", "r²SCAN+rVV10 relaxation (96 atoms, 2×2×2 k-mesh, 5 steps): 98 s on 16 vCPUs (AMD EPYC).", "r²SCAN+rVV10 single point with band energies, 4 runs (8 atoms): from 6 s (147 k-points, bands at 3 k-points) to 23 s (147 k-points, bands at 90 k-points) on 4 vCPUs, summing to 45 s.", "r²SCAN+rVV10 single point with band energies (96 atoms, 1 k-point, bands at 3 k-points): 21 s on 16 vCPUs (AMD EPYC).", "The learned potential PET-MAD, relaxations of the shaken end members, with the choice of their supercell (96 atoms): 61 s on 4 vCPUs (AMD EPYC).", "HSE06 single point with band energies, 4 runs (8 atoms, bands at 3 k-points): from 15 s (5×5×5 k-mesh) to 22 s (12 k-points) on 16 vCPUs, summing to 76 s.", "icet and the learned potential PET-MAD, search for a special quasirandom structure, and its relaxation to start DFT from (96 atoms): 50 s on 4 vCPUs (AMD EPYC).", "r²SCAN+rVV10+SOC single point with band energies, 2 runs (8 atoms, 12 k-points, bands at 3 k-points): 19 to 23 s each on 4 vCPUs.", "r²SCAN+rVV10+SOC single point with band energies (96 atoms, 1 k-point, bands at 1 k-point): 1.9 min on 16 vCPUs (AMD EPYC).", "HSE06 single point with unfolded bands (96 atoms, 1 k-point, bands at 2 k-points): 70 min on 32 vCPUs (Intel Xeon).", "Together these used 39 vCPU-hours.", "Of these, the runs added for a random alloy's supercell (methods run: r²SCAN+rVV10, a learned potential, HSE06, r²SCAN+rVV10+SOC) used 39 vCPU-hours.", "A calculation may also rest on runs that weren't added for it.", "Its runs, timed or not, include those on its pure end members."]}}